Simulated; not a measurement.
{"formula": "C13H21BrN2O", "space_group": "P-1", "property": "electric field gradients and quadrupole couplings", "method": {"name": "r²SCAN+rVV10", "program": "dft", "known_error": "In our tests on 74 crystals, 83 quadrupole couplings of various elements lay typically 10% from the measured ones, and within 25% four times in five, though small ones can be far off."}, "notes": ["The gradients are for atoms at rest. Vzz is the tensor's principal value of largest size. A coupling is the size of eQVzz/h, for the isotope's tabulated quadrupole moment Q (Stone, IAEA, INDC(NDS)-0833, 2021). A site's number counts its element's sites in the structure's order.", "Our tests had no ²H, and no ¹⁴N in a molecule. Where water or a CH₃, NH₃ or NH₄ group turns, a measured coupling is an average, and can be far smaller.", "The remaining notes are on the crystal's structure and ground state.", "In a crystal of molecules, the gap in r²SCAN+rVV10 was typically 35 to 45% narrower than by G₀W₀ in our tests."], "caution": "Some of these results are doubtful; see the notes after them.", "structure": {"cell": {"a": 8.731, "b": 8.888, "c": 9.681, "alpha": 76.81, "beta": 67.11, "gamma": 83.55}, "sites": [["C", "2i", 0.0131, 0.166, 0.3227], ["C", "2i", 0.0295, 0.8007, 0.8051], ["C", "2i", 0.0822, 0.5823, 0.1299], ["C", "2i", 0.1027, 0.8192, 0.5322], ["C", "2i", 0.1516, 0.8642, 0.0815], ["C", "2i", 0.1934, 0.7537, 0.7817], ["C", "2i", 0.2132, 0.7051, 0.0467], ["C", "2i", 0.2668, 0.7733, 0.5077], ["C", "2i", 0.2578, 0.4174, 0.4138], ["C", "2i", 0.3096, 0.7419, 0.6355], ["C", "2i", 0.3162, 0.1617, 0.566], ["C", "2i", 0.3807, 0.3212, 0.4756], ["C", "2i", 0.4355, 0.6785, 0.7988], ["H", "2i", 0.0299, 0.3874, 0.8961], ["H", "2i", 0.0303, 0.8942, 0.0736], ["H", "2i", 0.0462, 0.5711, 0.253], ["H", "2i", 0.0633, 0.1917, 0.0832], ["H", "2i", 0.0628, 0.8465, 0.4362], ["H", "2i", 0.1396, 0.127, 0.3086], ["H", "2i", 0.1389, 0.8646, 0.1981], ["H", "2i", 0.1317, 0.4707, 0.1004], ["H", "2i", 0.1479, 0.443, 0.5096], ["H", "2i", 0.2023, 0.1749, 0.6638], ["H", "2i", 0.2395, 0.9533, 0.0048], ["H", "2i", 0.2178, 0.3543, 0.3497], ["H", "2i", 0.322, 0.6718, 0.0776], ["H", "2i", 0.2903, 0.0986, 0.4933], ["H", "2i", 0.3111, 0.5265, 0.3404], ["H", "2i", 0.3569, 0.7642, 0.3949], ["H", "2i", 0.411, 0.1078, 0.1017], ["H", "2i", 0.4055, 0.0943, 0.6105], ["H", "2i", 0.4095, 0.3816, 0.549], ["H", "2i", 0.4737, 0.951, 0.1713], ["H", "2i", 0.4712, 0.3556, 0.1521], ["O", "2i", 0.4195, 0.0485, 0.1966], ["N", "2i", 0.2782, 0.7118, 0.8803], ["N", "2i", 0.4599, 0.6953, 0.6516], ["Br", "2i", 0.3904, 0.2894, 0.8862]], "relaxed_in": "r²SCAN+rVV10", "starting_structure": "a measured one from the Crystallography Open Database"}, "values": {"sites": {"C1": {"Vzz_1e21_V_per_m2": 2.96, "asymmetry": 0.12}, "C2": {"Vzz_1e21_V_per_m2": 2.51, "asymmetry": 0.44}, "C3": {"Vzz_1e21_V_per_m2": 0.94, "asymmetry": 0.52}, "C4": {"Vzz_1e21_V_per_m2": 2.71, "asymmetry": 0.07}, "C5": {"Vzz_1e21_V_per_m2": 0.83, "asymmetry": 0.34}, "C6": {"Vzz_1e21_V_per_m2": -2.57, "asymmetry": 0.33}, "C7": {"Vzz_1e21_V_per_m2": 4.06, "asymmetry": 0.26}, "C8": {"Vzz_1e21_V_per_m2": 2.49, "asymmetry": 0.4}, "C9": {"Vzz_1e21_V_per_m2": 0.88, "asymmetry": 0.29}, "C10": {"Vzz_1e21_V_per_m2": -2.57, "asymmetry": 0.36}, "C11": {"Vzz_1e21_V_per_m2": 1.06, "asymmetry": 0.22}, "C12": {"Vzz_1e21_V_per_m2": 3.95, "asymmetry": 0.15}, "C13": {"Vzz_1e21_V_per_m2": -2.42, "asymmetry": 0.49}, "H1": {"Vzz_1e21_V_per_m2": 2.72, "asymmetry": 0.04, "isotope": "2H", "quadrupole_coupling_size_MHz": 0.188, "highest_NQR_line_MHz": 0.143}, "H2": {"Vzz_1e21_V_per_m2": 2.8, "asymmetry": 0.03, "isotope": "2H", "quadrupole_coupling_size_MHz": 0.194, "highest_NQR_line_MHz": 0.147}, "H3": {"Vzz_1e21_V_per_m2": 2.85, "asymmetry": 0.03, "isotope": "2H", "quadrupole_coupling_size_MHz": 0.197, "highest_NQR_line_MHz": 0.149}, "H4": {"Vzz_1e21_V_per_m2": 2.82, "asymmetry": 0.07, "isotope": "2H", "quadrupole_coupling_size_MHz": 0.195, "highest_NQR_line_MHz": 0.149}, "H5": {"Vzz_1e21_V_per_m2": 2.92, "asymmetry": 0.07, "isotope": "2H", "quadrupole_coupling_size_MHz": 0.202, "highest_NQR_line_MHz": 0.155}, "H6": {"Vzz_1e21_V_per_m2": 2.72, "asymmetry": 0.06, "isotope": "2H", "quadrupole_coupling_size_MHz": 0.188, "highest_NQR_line_MHz": 0.144}, "H7": {"Vzz_1e21_V_per_m2": 2.86, "asymmetry": 0.04, "isotope": "2H", "quadrupole_coupling_size_MHz": 0.198, "highest_NQR_line_MHz": 0.15}, "H8": {"Vzz_1e21_V_per_m2": 2.74, "asymmetry": 0.02, "isotope": "2H", "quadrupole_coupling_size_MHz": 0.189, "highest_NQR_line_MHz": 0.143}, "H9": {"Vzz_1e21_V_per_m2": 2.85, "asymmetry": 0.04, "isotope": "2H", "quadrupole_coupling_size_MHz": 0.197, "highest_NQR_line_MHz": 0.149}, "H10": {"Vzz_1e21_V_per_m2": 2.82, "asymmetry": 0.04, "isotope": "2H", "quadrupole_coupling_size_MHz": 0.195, "highest_NQR_line_MHz": 0.148}, "H11": {"Vzz_1e21_V_per_m2": 2.73, "asymmetry": 0.03, "isotope": "2H", "quadrupole_coupling_size_MHz": 0.189, "highest_NQR_line_MHz": 0.143}, "H12": {"Vzz_1e21_V_per_m2": 2.76, "asymmetry": 0.02, "isotope": "2H", "quadrupole_coupling_size_MHz": 0.191, "highest_NQR_line_MHz": 0.144}, "H13": {"Vzz_1e21_V_per_m2": 2.51, "asymmetry": 0.1, "isotope": "2H", "quadrupole_coupling_size_MHz": 0.173, "highest_NQR_line_MHz": 0.134}, "H14": {"Vzz_1e21_V_per_m2": 2.73, "asymmetry": 0.03, "isotope": "2H", "quadrupole_coupling_size_MHz": 0.189, "highest_NQR_line_MHz": 0.143}, "H15": {"Vzz_1e21_V_per_m2": 2.72, "asymmetry": 0.02, "isotope": "2H", "quadrupole_coupling_size_MHz": 0.188, "highest_NQR_line_MHz": 0.142}, "H16": {"Vzz_1e21_V_per_m2": 2.76, "asymmetry": 0.07, "isotope": "2H", "quadrupole_coupling_size_MHz": 0.191, "highest_NQR_line_MHz": 0.146}, "H17": {"Vzz_1e21_V_per_m2": 3.8, "asymmetry": 0.13, "isotope": "2H", "quadrupole_coupling_size_MHz": 0.263, "highest_NQR_line_MHz": 0.205}, "H18": {"Vzz_1e21_V_per_m2": 2.77, "asymmetry": 0.04, "isotope": "2H", "quadrupole_coupling_size_MHz": 0.191, "highest_NQR_line_MHz": 0.145}, "H19": {"Vzz_1e21_V_per_m2": 2.59, "asymmetry": 0.07, "isotope": "2H", "quadrupole_coupling_size_MHz": 0.179, "highest_NQR_line_MHz": 0.138}, "H20": {"Vzz_1e21_V_per_m2": 3.82, "asymmetry": 0.13, "isotope": "2H", "quadrupole_coupling_size_MHz": 0.264, "highest_NQR_line_MHz": 0.207}, "H21": {"Vzz_1e21_V_per_m2": 2.83, "asymmetry": 0.1, "isotope": "2H", "quadrupole_coupling_size_MHz": 0.196, "highest_NQR_line_MHz": 0.152}, "O": {"Vzz_1e21_V_per_m2": -14.7, "asymmetry": 0.79, "isotope": "17O", "quadrupole_coupling_size_MHz": 9.1, "highest_NQR_line_MHz": 2.49}, "N1": {"Vzz_1e21_V_per_m2": -5.45, "asymmetry": 0.17, "isotope": "14N", "quadrupole_coupling_size_MHz": 2.69, "highest_NQR_line_MHz": 2.14}, "N2": {"Vzz_1e21_V_per_m2": -5.52, "asymmetry": 0.12, "isotope": "14N", "quadrupole_coupling_size_MHz": 2.73, "highest_NQR_line_MHz": 2.13}, "Br": {"Vzz_1e21_V_per_m2": -2.94, "asymmetry": 0.91, "Vzz_axis": "at 89° to the line to its nearest atom, an H", "isotope": "79Br", "quadrupole_coupling_size_MHz": 21.9, "highest_NQR_line_MHz": 12.4}}}, "ground_state": {"method": "r²SCAN+rVV10", "program": "dft", "energy_above_hull_meV_per_atom": 110, "magnetic_order": "none"}, "notes_on_the_results": {"notes": ["By Löwdin's projections, Br's p orbital along the axis of Vzz holds 1.92 electrons, and the two across it 1.89 each on average. These counts move charge from anions to cations, so they compare only between sites with like neighbours, and to about 0.03 electron. In our tests an imbalance of under 0.2 electron followed the gradient poorly.", "Where the asymmetry is near 1, Vzz's sign and axis say little.", "The remaining notes are on the crystal's structure and ground state.", "Its volume ends 6% smaller than in the measured structure from which it began. The calculation leaves out thermal and zero-point expansion."]}, "run_times": {"this_property": ["r²SCAN+rVV10 single point with electric field gradients (76 atoms, 75 k-points): 22 s on 16 vCPUs (AMD EPYC).", "r²SCAN+rVV10 single point (76 atoms, 75 k-points): 34 s on 16 vCPUs (AMD EPYC).", "Together these used 15 vCPU-minutes."]}}